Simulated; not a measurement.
{"formula": "Ba2GdCl7", "space_group": "P2_1/c", "property": "relaxed structure and formation energy", "method": {"name": "r²SCAN+rVV10", "program": "dft"}, "notes": ["A learned potential took the relaxation's first steps, and DFT finished it. No distortion of lower symmetry was looked for, except any that an order of spins or orbitals brings, so the crystal may be unstable against one.", "The hull is built from a list of measured and predicted phases of these elements, in the same method. Most of those were relaxed by a learned potential and then loosely by DFT, which in a few left the potential's cell as it was.", "A label such as Ba1 counts that element's sites, in the structure's order.", "The formation energy is relative to bcc Ba, ferromagnetic hcp Gd and Cl₂ molecules.", "The gap of a halide in r²SCAN+rVV10 is typically 25 to 35% too narrow, by our tests.", "r²SCAN+rVV10 can choose the wrong magnetic order, or give one to a crystal that really has none."], "caution": "Some of these results are doubtful; see the notes after them.", "structure": {"cell": {"a": 6.763, "b": 15.57, "c": 10.53, "beta": 90.66}, "sites": [["Ba", "4e", 0.2361, 0.0616, 0.3248], ["Ba", "4e", 0.2369, 0.7209, 0.4486], ["Gd", "4e", 0.2825, 0.1266, 0.7839], ["Cl", "4e", 0.0087, 0.242, 0.305], ["Cl", "4e", 0.0104, 0.1044, 0.5843], ["Cl", "4e", 0.2077, 0.5433, 0.2873], ["Cl", "4e", 0.2171, 0.143, 0.0361], ["Cl", "4e", 0.3582, 0.57, 0.6221], ["Cl", "4e", 0.4954, 0.6036, 0.9297], ["Cl", "4e", 0.4963, 0.727, 0.2014]], "relaxed_in": "r²SCAN+rVV10", "before_relaxation": {"source": "a measured one from the Crystallography Open Database", "space_group": "P2_1/c", "cell": {"a": 6.826, "b": 15.584, "c": 10.558, "beta": 90.67}, "sites": [["Ba", "4e", 0.2356, 0.0614, 0.3243], ["Ba", "4e", 0.2369, 0.7206, 0.4492], ["Gd", "4e", 0.282, 0.1269, 0.7833], ["Cl", "4e", 0.0085, 0.2418, 0.3041], ["Cl", "4e", 0.0104, 0.1045, 0.5841], ["Cl", "4e", 0.2044, 0.5423, 0.2883], ["Cl", "4e", 0.216, 0.1428, 0.0343], ["Cl", "4e", 0.3625, 0.5704, 0.6233], ["Cl", "4e", 0.4973, 0.6039, 0.93], ["Cl", "4e", 0.4977, 0.7264, 0.2033]]}}, "values": {"formation_energy_eV_per_atom": -2.908, "energy_above_hull_meV_per_atom": 0, "cohesive_energy_eV_per_atom": 4.7, "band_gap_eV": 3.86, "gap_is_direct": false, "least_direct_gap_eV": 3.89, "density_g_per_cm3": 4.07, "volume_Å3_per_atom": 27.72, "magnetic_order": "ferromagnetic", "kind_of_order_is_decided_in_this_method": false, "net_moment_μB_per_formula_unit": 7.0, "dimensions_of_bonding": 3, "is_polar": false, "nearest_neighbours_Å": {"Gd–Cl": 2.69, "Ba–Cl": 3.08}, "neighbours": {"Ba1 and Ba2": "10 Cl (9 at 3.08 to 3.31 and 1 at 3.89 to 3.97 Å)", "Gd": "7 Cl at 2.69 to 2.80 Å", "Cl1, Cl2, Cl6 and Cl7": "1 Gd at 2.73 to 2.80 Å and 3 Ba at 3.15 to 3.30 Å", "Cl3 and Cl4": "1 Gd at 2.69 to 2.71 Å and 3 Ba (2 at 3.23 to 3.31 and 1 at 3.89 to 3.97 Å)", "Cl5": "1 Gd at 2.76 Å and 2 Ba at 3.08 Å"}, "lowest_mixture_of_other_formulas": [{"formula": "BaGdCl5", "space_group": "C2/c", "share_of_atoms": 0.7, "formation_energy_eV_per_atom": -2.851, "structure_is_from": "the Materials Project"}, {"formula": "BaCl2", "space_group": "Pnma", "share_of_atoms": 0.3, "formation_energy_eV_per_atom": -3.03, "structure_is_from": "the Materials Project"}], "energy_above_that_mixture_meV_per_atom": -3}, "measured": ["Measured at an unlisted temperature: a = 6.826 Å, b = 15.584 Å, c = 10.558 Å and β = 90.67° (Wickleder et al., Chemistry of Materials, 1996; COD 4001654). The relaxed volume is 1.3% smaller. In the measured cell, the relaxed fractional coordinates put every atom within 0.04 Å of its measured place."], "notes_on_the_results": {"notes": ["The lowest orders that were compared lie within 1 meV per magnetic atom of each other, so in this method the crystal would order only below about 10 K, if at all, unless other pairs of spins couple more strongly.", "Through its 10 Cl, each Ba shares faces with 2 Ba and 1 Gd, edges with 5 Ba and 3 Gd, and corners with 3 Ba and 1 Gd. Through its 7 Cl, Gd shares faces with 2 Ba, edges with 6 Ba, and corners with 2 Ba.", "Learned potentials relaxed some other structures of this formula and put them higher, and DFT didn't calculate them, so one may still be lower. The nearest are in space groups C2/c and P2_1, and are estimated to lie about 55 and 55 meV per atom higher.", "The relaxed crystal is itself among the listed phases, one from the Materials Project, and the Materials Project or the COD lists a sample in its space group.", "The magnetic order is undecided, since the lowest states are too close to rank with confidence.", "The band gap runs from the top of the valence bands at Γ in the majority spin to the bottom of the conduction bands at Γ in the other. The least direct gap within one spin lies at the zone-boundary point k = (0, 0.5, 0.5). Here k is in the reciprocal axes of the conventional cell."], "on_the_method": {"known_error": "On compounds with a large volume per atom in our tests, it missed measured formation enthalpies by 0.06 eV per atom and volumes by 1.7% on average. Its competing phases and elements may have used any of our builds. Put on one zero, their energies agreed within 0.13 meV per atom in nine of ten, but about one magnetic run in fifty ended in another state."}}, "run_times": {"relaxation_and_ground_state": ["The learned potential PET-OMat, first guess at the structure, which DFT may not use (40 atoms): 11 s on 4 vCPUs (AMD EPYC).", "r²SCAN+rVV10 single point, 19 runs (spin-polarised): from 16 s (40 atoms, 12 k-points, light settings) to 89 s (40 atoms, 36 k-points) on 16 vCPUs (AMD EPYC), summing to 10 min.", "r²SCAN+rVV10 relaxation (40 atoms, 12 k-points, spin-polarised, 6 steps): 49 s on 16 vCPUs (AMD EPYC).", "r²SCAN+rVV10 single point with band energies, 3 runs (40 atoms, 36 k-points, spin-polarised): from 63 s (bands at 15 k-points) to 98 s (bands at 36 k-points) on 16 vCPUs (AMD EPYC), summing to 4.2 min.", "Together these used 4.1 vCPU-hours."]}}